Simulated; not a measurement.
{"formula": "KV2SbO8", "space_group": "Pnma", "property": "phonon spectrum", "method": {"name": "harmonic phonons by finite displacements in r²SCAN", "program": "The DFT code for the forces and phonopy 4.13 for the interpolation, with our own scripts for the force constants and sums", "known_error": "In our tests of r²SCAN on insulators without moments, the highest optical frequency at Γ, without any longitudinal shift, was typically 1.3% from the measured one (91 crystals) and the entropy at 298 K 1.2% (62), with nine in ten within about 6 and 4%, but one soft polar mode was 30% too low."}, "notes": ["The force constants are from frozen waves at 8 distinct wavevectors, on a superlattice that is at least 11 Å across.", "The LO–TO splitting is from Born charges and ε∞ found by perturbation theory with r²SCAN.", "The optical frequencies at Γ are without the shift of the longitudinal modes.", "The sums over the modes are given whether or not the crystal survives to each temperature, and leave out anharmonicity and thermal expansion.", "An instability between the calculated wavevectors could be missed, as could a weak one to a uniform strain.", "The Debye temperature is that of a Debye spectrum with the same mean frequency, and can lie far from the usual one, which rests on the sound waves.", "The dispersion's lines are in the reciprocal axes of the conventional cell, and run from Γ up to the wave that doubles the primitive cell. A point with * is interpolated, which is least sure for the lowest branches, and can make a real mode imaginary. At ζ = 0 the longitudinal modes have their shift for that direction. Only the lowest and the highest modes are listed, and … stands for the rest.", "Wavevectors q are in the reciprocal axes of the conventional cell.", "The values leave out spin–orbit coupling.", "The remaining notes are on the crystal's structure and ground state.", "In a chromate or an alkali metal's vanadate, the gap in r²SCAN can be too wide, as four were by 15 to 23% in our tests."], "structure": {"cell": {"a": 14.799, "b": 5.548, "c": 8.6}, "sites": [["K", "4c", 0.118, 0.25, 0.0554], ["V", "4c", 0.2155, 0.25, 0.4845], ["V", "4c", 0.4753, 0.25, 0.791], ["Sb", "4c", 0.3792, 0.25, 0.1793], ["O", "4c", 0.1329, 0.25, 0.3653], ["O", "4c", 0.3175, 0.25, 0.3816], ["O", "4c", 0.3863, 0.25, 0.6849], ["O", "4c", 0.45, 0.25, 0.9861], ["O", "8d", 0.04, 0.5023, 0.7672], ["O", "8d", 0.2072, 0.5087, 0.6011]], "relaxed_in": "r²SCAN", "starting_structure": "a measured one from the Crystallography Open Database"}, "values": {"has_imaginary_modes": false, "highest_frequency_cm-1": 1062, "optical_frequencies_at_gamma_cm-1": [37, 46, 48, 53, 54, 54, 62, 66, 69, 73, 81, 81, 82, 84, 84, 84, 89, 93, 99, 102, 103, 110, 113, 118, 120, 121, 124, 129, 136, 140, 142, 142, 146, 153, 153, 158, 159, 161, 166, 170, 175, 183, 187, 192, 197, 201, 209, 213, 215, 215, 217, 224, 228, 233, 233, 237, 238, 242, 245, 262, 278, 285, 287, 295, 302, 304, 309, 313, 317, 320, 321, 323, 328, 338, 346, 350, 351, 353, 362, 363, 365, 368, 369, 379, 382, 385, 387, 388, 388, 415, 422, 424, 427, 427, 429, 435, 435, 441, 445, 451, 455, 471, 473, 473, 473, 476, 480, 483, 487, 693, 696, 698, 700, 746, 762, 763, 765, 767, 777, 794, 803, 822, 875, 878, 883, 887, 892, 908, 908, 938, 956, 958, 974, 1018, 1020, 1026, 1032, 1037, 1050, 1052, 1052], "highest_longitudinal_frequency_at_gamma_cm-1": 1062, "frequencies_at_zone_boundary_cm-1": {"q = (0, 0, 1/2)": [27, 27, 48, 48, 54, 54, 57, 57, 60, 60, 70, 70, 71, 71, 84, 84, 86, 86, 87, 87, 98, 98, 101, 101, 107, 107, 113, 113, 122, 122, 124, 124, 126, 126, 150, 150, 158, 158, 164, 164, 170, 170, 176, 176, 192, 192, 193, 193, 204, 204, 209, 209, 219, 219, 224, 224, 230, 230, 234, 234, 245, 245, 274, 274, 287, 287, 300, 300, 309, 309, 314, 314, 323, 323, 326, 326, 344, 344, 350, 350, 358, 358, 360, 360, 368, 368, 376, 376, 384, 384, 390, 390, 422, 422, 423, 423, 430, 430, 436, 436, 442, 442, 459, 459, 473, 473, 476, 476, 480, 480, 487, 487, 695, 695, 698, 698, 764, 764, 765, 765, 777, 777, 814, 814, 843, 843, 874, 874, 891, 891, 915, 915, 949, 949, 981, 981, 1016, 1016, 1031, 1031, 1050, 1050, 1060, 1060], "q = (1/2, 0, 0)": [29, 29, 32, 32, 43, 43, 49, 49, 51, 51, 71, 71, 74, 74, 82, 82, 87, 87, 88, 88, 99, 99, 103, 103, 109, 109, 114, 114, 124, 124, 134, 134, 146, 146, 147, 147, 149, 149, 158, 158, 167, 167, 170, 170, 187, 187, 194, 194, 208, 208, 212, 212, 220, 220, 222, 222, 236, 236, 237, 237, 247, 247, 268, 268, 288, 288, 302, 302, 304, 304, 312, 312, 321, 321, 326, 326, 345, 345, 350, 350, 357, 357, 364, 364, 374, 374, 380, 380, 385, 385, 390, 390, 423, 423, 424, 424, 427, 427, 435, 435, 444, 444, 458, 458, 472, 472, 475, 475, 477, 477, 486, 486, 694, 694, 699, 699, 758, 758, 762, 762, 766, 766, 812, 812, 876, 876, 884, 884, 892, 892, 909, 909, 944, 944, 972, 972, 1023, 1023, 1034, 1034, 1046, 1046, 1056, 1056], "q = (1/2, 0, 1/2)": [35, 35, 42, 42, 44, 44, 59, 59, 65, 65, 70, 70, 77, 77, 84, 84, 84, 84, 85, 85, 98, 98, 101, 101, 112, 112, 116, 116, 120, 120, 123, 123, 124, 124, 146, 146, 158, 158, 171, 171, 172, 172, 172, 172, 190, 190, 192, 192, 203, 203, 215, 215, 215, 215, 228, 228, 230, 230, 234, 234, 244, 244, 273, 273, 288, 288, 302, 302, 307, 307, 316, 316, 321, 321, 324, 324, 342, 342, 348, 348, 358, 358, 360, 360, 368, 368, 376, 376, 386, 386, 390, 390, 424, 424, 425, 425, 427, 427, 429, 429, 453, 453, 454, 454, 475, 475, 475, 475, 480, 480, 487, 487, 695, 695, 698, 698, 764, 764, 765, 765, 794, 794, 795, 795, 851, 851, 868, 868, 895, 895, 914, 914, 949, 949, 980, 980, 1017, 1017, 1030, 1030, 1049, 1049, 1060, 1060], "q = (0, 1/2, 0)": [51, 51, 59, 59, 75, 75, 77, 77, 80, 80, 83, 83, 94, 94, 94, 94, 100, 100, 105, 105, 110, 110, 121, 121, 126, 126, 130, 130, 142, 142, 145, 145, 152, 152, 160, 160, 172, 172, 176, 176, 180, 180, 185, 185, 209, 209, 213, 213, 219, 219, 220, 220, 226, 226, 228, 228, 250, 250, 254, 254, 259, 259, 267, 267, 273, 273, 275, 275, 287, 287, 289, 289, 309, 309, 309, 309, 331, 331, 334, 334, 351, 351, 353, 353, 370, 370, 374, 374, 380, 380, 392, 392, 410, 410, 426, 426, 431, 431, 437, 437, 445, 445, 454, 454, 474, 474, 475, 475, 475, 475, 486, 486, 726, 726, 747, 747, 777, 777, 791, 791, 796, 796, 804, 804, 864, 864, 879, 879, 898, 898, 898, 898, 967, 967, 970, 970, 1013, 1013, 1019, 1019, 1038, 1038, 1038, 1038], "q = (1/2, 1/2, 0)": [55, 55, 55, 55, 76, 76, 76, 76, 82, 82, 82, 82, 92, 92, 92, 92, 104, 104, 104, 104, 116, 116, 116, 116, 127, 127, 127, 127, 144, 144, 144, 144, 155, 155, 155, 155, 177, 177, 177, 177, 182, 182, 182, 182, 208, 208, 208, 208, 218, 218, 218, 218, 231, 231, 231, 231, 250, 250, 250, 250, 264, 264, 264, 264, 274, 274, 274, 274, 289, 289, 289, 289, 308, 308, 308, 308, 332, 332, 332, 332, 353, 353, 353, 353, 370, 370, 370, 370, 387, 387, 387, 387, 419, 419, 419, 419, 434, 434, 434, 434, 449, 449, 449, 449, 473, 473, 473, 473, 482, 482, 482, 482, 735, 735, 735, 735, 787, 787, 787, 787, 799, 799, 799, 799, 872, 872, 872, 872, 898, 898, 898, 898, 968, 968, 968, 968, 1016, 1016, 1016, 1016, 1038, 1038, 1038, 1038], "q = (1/2, 1/2, 1/2)": [60, 60, 60, 60, 73, 73, 73, 73, 82, 82, 82, 82, 93, 93, 93, 93, 104, 104, 104, 104, 106, 106, 106, 106, 135, 135, 135, 135, 146, 146, 146, 146, 160, 160, 160, 160, 171, 171, 171, 171, 180, 180, 180, 180, 211, 211, 211, 211, 216, 216, 216, 216, 227, 227, 227, 227, 255, 255, 255, 255, 262, 262, 262, 262, 275, 275, 275, 275, 292, 292, 292, 292, 306, 306, 306, 306, 329, 329, 329, 329, 346, 346, 346, 346, 378, 378, 378, 378, 385, 385, 385, 385, 418, 418, 418, 418, 438, 438, 438, 438, 450, 450, 450, 450, 474, 474, 474, 474, 482, 482, 482, 482, 734, 734, 734, 734, 786, 786, 786, 786, 800, 800, 800, 800, 861, 861, 861, 861, 899, 899, 899, 899, 972, 972, 972, 972, 1016, 1016, 1016, 1016, 1039, 1039, 1039, 1039], "q = (0, 1/2, 1/2)": [60, 60, 62, 62, 69, 69, 75, 75, 82, 82, 85, 85, 88, 88, 93, 93, 101, 101, 104, 104, 105, 105, 115, 115, 133, 133, 136, 136, 141, 141, 149, 149, 153, 153, 168, 168, 168, 168, 172, 172, 180, 180, 183, 183, 205, 205, 213, 213, 215, 215, 218, 218, 227, 227, 232, 232, 248, 248, 258, 258, 261, 261, 264, 264, 273, 273, 276, 276, 289, 289, 296, 296, 308, 308, 309, 309, 326, 326, 329, 329, 342, 342, 352, 352, 366, 366, 378, 378, 381, 381, 397, 397, 418, 418, 420, 420, 435, 435, 437, 437, 447, 447, 453, 453, 472, 472, 475, 475, 479, 479, 484, 484, 726, 726, 744, 744, 782, 782, 789, 789, 796, 796, 805, 805, 855, 855, 868, 868, 893, 893, 903, 903, 969, 969, 975, 975, 1014, 1014, 1020, 1020, 1037, 1037, 1041, 1041]}, "dispersion_cm-1": {"(ζ, 0, 0)": {"ζ = 0": [0, 0, 0, 37, 46, 48, 53, 54, 54, 62, 66, 69, 73, 81, 81, 82, 84, "…", 1037, 1042, 1052, 1052, 1058], "ζ = 1/4*": [17, 18, 19, 39, 44, 46, 48, 52, 52, 60, 67, 68, 77, 79, 79, "…", 1036, 1043, 1049, 1055, 1058], "ζ = 1/2": [29, 29, 32, 32, 43, 43, 49, 49, 51, 51, 71, 71, 74, 74, 83, 83, 87, 87, 88, 88, 99, 99, 103, 103, 109, 109, 114, 114, 124, 124, "…", 972, 972, 1023, 1023, 1034, 1034, 1046, 1046, 1056, 1056]}, "(0, ζ, 0)": {"ζ = 0": [0, 0, 0, 37, 46, 48, 53, 54, 54, 62, 66, 69, 73, 81, 82, 84, 84, 84, "…", 1032, 1037, 1050, 1052, 1052], "ζ = 1/4*": [34, 41, 55, 60, 60, 66, 67, 73, 80, 81, 81, 87, 87, 91, 93, 94, "…", 1025, 1036, 1043, 1045, 1045], "ζ = 1/2": [51, 51, 59, 59, 75, 75, 77, 77, 80, 80, 83, 83, 94, 94, 94, 94, 100, 100, 105, 105, 111, 111, 121, 121, 126, 126, 130, 130, 142, 142, "…", 970, 970, 1013, 1013, 1019, 1019, 1038, 1038, 1038, 1038]}, "(0, 0, ζ)": {"ζ = 0": [0, 0, 0, 37, 46, 48, 53, 54, 54, 62, 66, 69, 73, 81, 81, 82, 84, "…", 1037, 1046, 1050, 1052, 1062], "ζ = 1/4*": [15, 33, 34, 37, 48, 48, 52, 58, 61, 61, 62, 76, 77, 78, 81, 82, "…", 1035, 1048, 1049, 1056, 1061], "ζ = 1/2": [27, 27, 48, 48, 54, 54, 57, 57, 60, 60, 70, 70, 71, 71, 84, 84, 86, 86, 87, 87, 98, 98, 101, 101, 107, 107, 113, 113, 122, 122, "…", 981, 981, 1016, 1016, 1031, 1031, 1050, 1050, 1060, 1060]}}, "density_of_states": {"bin_width_cm-1": 100, "percent_of_modes": [13, 20, 15, 16, 14, 0, 0, 6, 6, 4, 6]}, "mean_frequency_cm-1": 391, "mean_frequency_by_element_cm-1": {"K": 99, "V": 421, "Sb": 234, "O": 439}, "debye_temperature_of_the_mean_frequency_K": 750, "widest_gap_cm-1": 205, "branch_groups": [{"branches": 92, "range_cm-1": [0, 397], "kinetic_energy_percent": {"O": 62, "V": 14, "K": 13, "Sb": 11}}, {"branches": 20, "range_cm-1": [410, 488], "kinetic_energy_percent": {"O": 66, "V": 24, "Sb": 10}}, {"branches": 20, "range_cm-1": [693, 931], "kinetic_energy_percent": {"O": 81, "V": 18}}, {"branches": 4, "range_cm-1": [938, 981], "kinetic_energy_percent": {"O": 87, "V": 13}}, {"branches": 8, "range_cm-1": [1013, 1062], "kinetic_energy_percent": {"O": 76, "V": 24}}], "zero_point_energy_meV_per_atom": 72.7, "vibrational_free_energy_meV_per_atom": {"50 K": 72, "100 K": 70, "200 K": 59, "298 K": 41, "600 K": -50, "1000 K": -224}, "vibrational_entropy_J_per_K_mol_atoms": {"50 K": 2.0, "100 K": 6.3, "200 K": 14.5, "298 K": 21.2, "600 K": 35.6, "1000 K": 47.5}, "isochoric_heat_capacity_J_per_K_mol_atoms": {"50 K": 3.9, "100 K": 8.8, "200 K": 15.0, "298 K": 18.3, "600 K": 22.5, "1000 K": 24.0}, "isochoric_specific_heat_at_298_K_J_per_g_K": 0.563, "mean_on_site_force_constant_N_per_m": {"K": 26, "V": 803, "Sb": 563, "O": 265}, "rms_displacement_along_one_axis_at_298_K_Å": {"K": 0.159, "V": 0.084, "Sb": 0.076, "O": 0.121}, "rms_displacement_along_one_axis_at_0_K_Å": {"K": 0.069, "V": 0.039, "Sb": 0.032, "O": 0.065}, "rms_displacement_by_axis_at_298_K_Å": {"K": {"a": 0.157, "b": 0.177, "c": 0.142}, "V": {"a": 0.085, "b": 0.081, "c": 0.086}, "Sb": {"a": 0.083, "b": 0.068, "c": 0.076}, "O": {"a": 0.119, "b": 0.124, "c": 0.12}}}, "ground_state": {"method": "r²SCAN", "program": "dft", "energy_above_hull_meV_per_atom": 0, "magnetic_order": "none"}, "notes_on_the_results": {"notes": ["The zone's boundary is listed only where a wave doubles the cell. The softest mode there has 48% of its kinetic energy on O, 20% on Sb, 18% on V and 14% on K, and moves the atoms mostly along b. O moves furthest."]}, "run_times": {"this_property": ["r²SCAN single point, 183 runs: from 24 s (48 atoms, 32 k-points) to 2.1 min (96 atoms, 16 k-points) on 16 vCPUs, summing to 3.4 h.", "r²SCAN DFPT permittivity and Born charges with their ground state (48 atoms, 12 k-points, further k-points of its own for the field's response): 36 s on 16 vCPUs (Intel Xeon).", "phonopy, phonon spectrum and thermal properties from given force constants (48 atoms): 25 s on 4 vCPUs (Intel Xeon).", "phonopy, phonon density of states from given force constants (48 atoms): 4 s on 4 vCPUs (Intel Xeon).", "phonopy, phonon dispersion from given force constants (48 atoms): 4 s on 4 vCPUs (Intel Xeon).", "Together these used 55 vCPU-hours."]}}